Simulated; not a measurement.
{"formula": "SrCaCdP2", "space_group": "Cmc2_1", "property": "band gap", "method": {"name": "HSE06, without phonons or spin–orbit coupling, but for the values that name the coupling", "program": "dft", "known_error": "In our tests on 150 semiconductors to which it gave 1 to 4 eV, HSE06 missed the measured gap by 0.3 eV on average, and was up to about 1 eV too narrow in ionic ones."}, "notes": ["Coordinates of k are in the reciprocal axes of the conventional cell."], "values": {"band_gap_eV": 1.75, "gap_type": "indirect", "valence_top_at": "Γ", "conduction_bottom_at": "zone-boundary point k = (0, 1, 0)", "least_direct_gap_eV": 1.88, "least_direct_gap_at": "Γ", "band_gap_with_spin_orbit_eV": 1.74}, "structure": {"cell": {"a": 4.261, "b": 16.731, "c": 6.913}, "sites": [["Sr", "4a", 0, 0.199, 0], ["Ca", "4a", 0, 0.0296, 0.3184], ["Cd", "4a", 0, 0.4023, 0.1529], ["P", "4a", 0, 0.1727, 0.5435], ["P", "4a", 0, 0.4416, 0.5287]], "relaxed_in": "r²SCAN+rVV10", "starting_structure": "a calculated one, made by putting other elements into a structure from the Materials Project or the Crystallography Open Database and relaxing it with the learned potential PET-OMat"}, "ground_state": {"method": "r²SCAN+rVV10", "program": "dft", "energy_above_hull_meV_per_atom": 0, "band_gap_eV": 1.38, "magnetic_order": "none"}, "notes_on_the_results": {"notes": ["The gap with spin–orbit coupling is HSE06's, less the 0.01 eV that the coupling takes from the gap in r²SCAN on this structure."]}, "run_times": {"this_property": ["HSE06 single point with band energies (10 atoms, 80 k-points, bands at 2 k-points): 22 s on 16 vCPUs (AMD EPYC).", "r²SCAN single point, 2 runs (10 atoms): 6 s (48 k-points) and 15 s (162 k-points) on 4 vCPUs (AMD EPYC).", "r²SCAN single point with band energies, 2 runs (10 atoms, 48 k-points): 14 s (bands at 8 k-points) and 25 s (bands at 67 k-points) on 4 vCPUs.", "r²SCAN+SOC single point with band energies (10 atoms, 48 k-points, with a search for the band edges over many further k-points): 32 s on 16 vCPUs (AMD EPYC).", "Together these used 18 vCPU-minutes.", "Of these, the runs added for a study of the band edges with spin–orbit coupling (methods run: r²SCAN, r²SCAN+SOC) used 13 vCPU-minutes.", "A calculation may also rest on runs that weren't added for it."]}}